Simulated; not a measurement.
{"subject": "Diffusion of one H adatom on bare NiSi(010), in the setting Pnma, whose b is the shortest axis", "series": ["Adatoms on bare NiSi(010), in the setting Pnma, whose b is the shortest axis, in which the adatom changes", "H adatoms on bare faces of compounds and semiconductors, in which the substrate changes"], "substrate": "The cell has Ni₄₀Si₄₀ and one adatom, in 10.18 × 11.09 Å at 90°, and is 22.1 Å high. The slab was cut from the bulk crystal, with 5 atomic layers. The lowest 2 are held at the bulk's places. Its lattice constants are r²SCAN+rVV10's. This five-layer slab takes a (1×2) distortion of up to 0.5 Å, which is calculated and not a measured one, and an adsorbate can change it. So a structure in which the slab's atoms have moved far can count some of that gain as binding. The clean slab was relaxed in each semilocal method, also from one random shake, which found nothing lower by over 0.02 eV.", "method": {"r²SCAN+rVV10": "Plane-wave PAW in the DFT code, with a cutoff of 510 eV (the middle of a smooth one), 3 × 3 k-points centred on Γ, Gaussian smearing of 0.15 eV extrapolated to zero, and a dipole correction. Sites and saddles were run without spin, unless a test of each found a lower magnetic state. Each site and saddle is converged to 0.03 eV/Å on DFT's own forces, and each saddle's DFT curvature along its path is negative or nearly zero, unless a doubt says otherwise. Forces had an SCF tolerance of 1e-6 eV an atom, which is looser than the default. Each energy had the default, and the program's search for lower electronic states.", "rev-vdW-DF2": "Converged in the same way in the same cell, with a cutoff of 510 eV. r²SCAN+rVV10's points didn't give its barriers, so it had a search of its own, from those paths.", "RPBE": "Converged in the same way in the same cell, with a cutoff of 510 eV. r²SCAN+rVV10's points didn't give its barriers, so it had a search of its own, from those paths.", "search": "The learned potential PET-OMat-S v1.0.0 and then PET-MAD-S v1.6.0, corrected to this case's 93 r²SCAN+rVV10 points, proposed the structures. From 25 unlike places it found 11 sites and traced 24 paths between sites. Exchange with the surface's atoms isn't covered. Every energy here is DFT's, but which sites a saddle joins, and the stability of each point in other directions, rest on that corrected potential.", "left_out": "The energies have no zero-point or thermal part, and no spin–orbit coupling. The cell is neutral, and the surface has no defects but those named."}, "known_errors": ["Against 87 measured barriers on flat faces, mostly of metals, r²SCAN+rVV10's median error is 26% (0.08 eV), more often too high than too low, which misses our mark of 20%. Between cases that share an adatom or a substrate and differ by over 0.1 eV, it has the right order in 169 of 186 pairs, with a mean error of 47% of the mean difference. The measurements have errors too, and those of different laboratories sometimes differ severalfold. Only 9 of them aren't on metals (Ge(001), Si(001), TiO2(110), graphene), and there the median error is 31% (0.09 eV), or 26% in PBEsol.", "Against 26 measured adsorption energies of metal atoms, nearly all on metals, r²SCAN+rVV10's median error is 26% (0.53 eV; always guessing the measured median gives 15%), and it binds too strongly in 21. That misses our mark of 10%.", "A harder search from other starts, begun on another potential, was made for 19 random cases of this sort (4 slower ones, on the less symmetric faces above all, had not ended, and may do worse). It changed 1 of 18 barriers by over 0.03 eV (+0.12 eV), and 3 more had a value in only one of the searches. Rearranged structures are only met by chance, and it met one over 0.1 eV below the usual search's lowest in 4 of those cases. In one its lowest site was 0.1 eV (3%) lower.", "Thicker or wider slabs of this sort weren't tried with an adatom."], "meanings": "An adsorption energy is from the clean slab and the free atom, and is negative where the atom binds. A barrier for hopping is the highest saddle on the lowest route that was found from the adatom's lowest site to a copy of it, less that site's energy. A structure counts as rearranged, and not as a site, if an atom of the slab has left its place, or if the adatom lies over 2 Å below where it would touch the slab from above (by covalent radii).", "doubts": ["Some of these results are doubtful; see the notes after them."], "energies_eV": {"barrier for hopping, in the easiest direction": {"r²SCAN+rVV10": 0.734, "rev-vdW-DF2": 0.65, "RPBE": 0.71}, "barrier for hopping, in any other direction": {"r²SCAN+rVV10": 0.763, "rev-vdW-DF2": 0.673, "RPBE": 0.751}, "adsorption energy": {"r²SCAN+rVV10": -2.982, "rev-vdW-DF2": -2.932, "RPBE": -2.719}}, "agreement_between_methods": ["The barrier for hopping spans 0.084 eV among these 3 methods, or 12% of their mean size.", "The adsorption energy spans 0.263 eV among these 3 methods, or 9% of their mean size.", "They agree on the sign of each energy that more than one of them gives."], "rates_per_second": {"about": "At 25, 100, 250 and 400 °C, for crossing one copy of that saddle from the site that its barrier counts from, by transition-state theory with no tunnelling or recrossing. Every method takes r²SCAN+rVV10's prefactors, which treat the adatom alone, on a held slab, as a quantum harmonic oscillator. The prefactors haven't been checked against measurements, and an error of 0.1 eV in a barrier changes a rate 49-fold at 25 °C and 5.6-fold at 400 °C.", "hopping, in the easiest direction": {"prefactor": "9.0e13, 6.0e13, 3.9e13, 3.1e13 (from vibrations of 16.4, 17.0 and 62.6 THz at the site, and 22.0 and 39.2 THz across the saddle)", "r²SCAN+rVV10": "3.5e1, 7.3e3, 3.3e6, 9.9e7", "rev-vdW-DF2": "9.3e2, 1.0e5, 2.1e7, 4.2e8", "RPBE": "9.0e1, 1.5e4, 5.6e6, 1.5e8", "fastest_over_slowest": "26, 14, 6.4, 4.3"}, "hopping, in any other direction": {"prefactor": "1.4e14, 8.4e13, 5.1e13, 3.9e13 (from vibrations of 16.4, 17.0 and 62.6 THz at the site, and 19.2 and 37.3 THz across the saddle)", "r²SCAN+rVV10": "1.7e1, 4.2e3, 2.3e6, 7.6e7", "rev-vdW-DF2": "5.7e2, 6.9e4, 1.7e7, 3.6e8", "RPBE": "2.7e1, 6.1e3, 3.0e6, 9.4e7", "fastest_over_slowest": "33, 16, 7.4, 4.7"}}, "routes_in_r²SCAN+rVV10": {"barrier for hopping, in the easiest direction": "On the corrected potential the route has 6 moves, of 1.4, 1.1, 3.2, 1.4, 1.1 and 3.2 Å, and advances by (5.1, 0.0) Å.", "barrier for hopping, in any other direction": "On the corrected potential the route has 11 moves, of 3.2, 0.5, 1.4, 0.4, 1.0, 2.3, 2.9, 2.3, 0.5, 1.8 and 1.4 Å, and advances by (0.0, 11.1) Å."}, "sites_and_saddles_in_r²SCAN+rVV10": {"lowest site": {"nearest_neighbours_A": "1 Si at 1.50", "height_over_the_clean_slab's_outermost_atom_A": 1.47, "most_displaced_atom_of_the_slab": "Si, by 0.87 Å", "adatom's_Bader_charge_e": -0.67, "adatom's_Hirshfeld_moment_muB": 0.0, "change_in_the_work_function_eV": -0.01, "atoms_around_the_adatom_A": "H 0.00 0.00 0.00; Si -0.40 0.56 -1.33; Ni 0.55 -1.04 -2.93; Ni 0.45 2.84 -1.60; Ni -2.09 2.07 -1.51; Si 2.12 -2.12 -1.50; Si 1.42 1.16 -2.90; Ni -1.98 -0.45 -2.82; Ni 0.42 -3.55 -1.49; Si -2.94 -2.08 -1.45; Ni 2.96 2.05 -1.54; Si -1.06 -2.66 -2.94"}, "saddle of the hop in the easiest direction": {"energy_over_the_lowest_site_eV": 0.734, "nearest_neighbours_A": "1 Ni at 1.62", "height_over_the_clean_slab's_outermost_atom_A": 0.82, "most_displaced_atom_of_the_slab": "Si, by 0.21 Å", "adatom's_Bader_charge_e": -0.36, "adatom's_Hirshfeld_moment_muB": 0.0, "change_in_the_work_function_eV": -0.04, "adatom's_rough_share_of_the_motion_along_the_path": 0.81, "atoms_around_the_adatom_A": "H 0.00 0.00 0.00; Ni 1.11 -0.85 -0.83; Si 0.41 1.62 -0.83; Ni -1.39 -1.52 -0.76; Si -2.29 0.69 -0.83; Si -0.41 -0.72 -2.57; Ni 1.28 0.77 -2.78; Si 3.00 0.57 -0.87; Si 0.24 -3.08 -0.78; Ni -1.25 1.40 -2.75; Ni -1.40 3.09 -0.90; Si 2.11 -2.50 -2.28; Ni 1.12 3.83 -0.82; Ni 3.64 -1.67 -0.88; Ni -3.94 -0.93 -0.94"}, "saddle of the hop in another direction": {"energy_over_the_lowest_site_eV": 0.763, "nearest_neighbours_A": "1 Si at 1.70, 1 Si at 1.91", "height_over_the_clean_slab's_outermost_atom_A": 1.09, "most_displaced_atom_of_the_slab": "Si, by 0.49 Å", "adatom's_Bader_charge_e": -0.55, "adatom's_Hirshfeld_moment_muB": 0.0, "change_in_the_work_function_eV": 0.07, "adatom's_rough_share_of_the_motion_along_the_path": 0.86, "atoms_around_the_adatom_A": "H 0.00 0.00 0.00; Si 0.89 1.05 -1.00; Si -1.33 -0.87 -1.05; Ni -0.54 0.49 -2.78; Ni -0.68 2.69 -1.19; Si 0.36 -1.69 -2.70; Ni 1.91 -2.35 -1.19; Ni 2.01 -0.16 -2.64; Ni -0.61 -3.04 -1.22; Ni 1.84 3.23 -1.17; Si 3.64 -0.93 -1.10; Si -2.19 2.02 -2.70; Ni -3.05 -0.15 -2.64; Ni -3.11 -2.31 -1.17"}, "other site 1": {"energy_over_the_lowest_site_eV": 0.676, "nearest_neighbours_A": "1 Ni at 1.61, 1 Si at 1.71", "height_over_the_clean_slab's_outermost_atom_A": 1.08, "most_displaced_atom_of_the_slab": "Si, by 0.53 Å", "adatom's_Bader_charge_e": -0.44, "adatom's_Hirshfeld_moment_muB": 0.0, "change_in_the_work_function_eV": 0.07, "atoms_around_the_adatom_A": "H 0.00 0.00 0.00; Ni -0.10 1.20 -1.07; Si -1.01 -0.89 -1.05; Ni 2.38 0.55 -1.16; Si 0.82 -0.07 -2.70; Ni -2.73 0.53 -1.17; Si 1.64 2.71 -1.06; Ni -0.05 -2.24 -2.63; Si 1.57 -3.00 -1.07; Si -1.69 1.74 -2.68; Ni 2.48 -1.62 -2.67; Ni -2.62 -1.62 -2.67"}}, "in_the_other_searches": {"rev-vdW-DF2": {"lowest site": {"nearest_neighbours_A": "1 Si at 1.51", "size_of_the_adatom's_moment_muB": 0.0}, "saddle of the easiest hop": {"nearest_neighbours_A": "1 Si at 1.69, 1 Si at 1.93", "size_of_the_adatom's_moment_muB": 0.0}}, "RPBE": {"lowest site": {"nearest_neighbours_A": "1 Si at 1.51", "size_of_the_adatom's_moment_muB": 0.0}, "saddle of the easiest hop": {"nearest_neighbours_A": "1 Ni at 1.68, 1 Si at 1.74", "size_of_the_adatom's_moment_muB": 0.0}}}, "clean_surface": {"work_function_eV": {"r²SCAN+rVV10": 4.83, "rev-vdW-DF2": 4.97, "RPBE": 4.65}, "top_layer's_d_band_centre_from_the_Fermi_level_eV": {"r²SCAN+rVV10": {"Ni": -1.93}}}, "free_atom": {"moment_muB": {"r²SCAN+rVV10": 1.0, "rev-vdW-DF2": 1.0, "RPBE": 1.0}}, "notes_on_the_results": {"doubts": ["At the lowest site an atom far from the adatom has moved by 0.8 Å, so its energy probably depends on the cell's size.", "At the saddle of the hop in another direction an atom far from the adatom has moved by 0.5 Å, so its energy probably depends on the cell's size.", "At the other site 1 an atom far from the adatom has moved by 0.5 Å, so its energy probably depends on the cell's size."]}, "run_times": ["r²SCAN+rVV10 relaxation of a clean slab (80 atoms): 416 s on 16 vCPUs (AMD EPYC).", "search for sites and paths on the learned potential PET-OMat-S v1.0.0 (81 atoms): 320 s on 8 vCPUs (Intel Xeon).", "r²SCAN+rVV10 single points that steer the search in the DFT code, 16 runs (81 atoms): 53 to 443 s each on 16 vCPUs (AMD EPYC, AMD EPYC 9755, Intel Xeon, Intel Xeon 6975P-C).", "search for sites and paths on the learned potential PET-MAD-S v1.6.0, corrected to the DFT points so far, 3 runs (81 atoms): 642 to 1,505 s each on 8 vCPUs (AMD EPYC).", "search for sites and paths on the learned potential PET-MAD-S v1.6.0, corrected to the DFT points so far, 11 runs (81 atoms): 362 to 2,272 s each on 16 vCPUs (AMD EPYC, Intel Xeon).", "r²SCAN+rVV10 points that settle a minimum, and its search for lower states, in the DFT code, 3 runs (81 atoms): 352 to 616 s each on 16 vCPUs (AMD EPYC, Intel Xeon).", "r²SCAN+rVV10 points that settle a saddle, and its search for lower states, in the DFT code, 11 runs (81 atoms): 548 to 1,488 s each on 16 vCPUs (AMD EPYC, AMD EPYC 9755, Intel Xeon).", "r²SCAN+rVV10 single point of a clean slab, with the search for lower states, in the DFT code (80 atoms): 361 s on 16 vCPUs (AMD EPYC).", "r²SCAN+rVV10 states of a free atom in the DFT code (1 atoms): 43 s on 8 vCPUs (AMD EPYC).", "r²SCAN+rVV10 single points for the adatom's vibrations in the DFT code, 3 runs (81 atoms): 259 to 633 s each on 16 vCPUs (AMD EPYC, Intel Xeon).", "rev-vdW-DF2 relaxation of a clean slab, 2 runs (80 atoms): 69 to 359 s each on 16 vCPUs (AMD EPYC).", "rev-vdW-DF2 single point of a clean slab, with the search for lower states, in the DFT code (80 atoms): 456 s on 16 vCPUs (Intel Xeon).", "rev-vdW-DF2 states of a free atom in the DFT code (1 atoms): 23 s on 8 vCPUs (AMD EPYC).", "rev-vdW-DF2 points that settle a saddle, and its search for lower states, in the DFT code, 9 runs (81 atoms): 250 to 1,392 s each on 16 vCPUs (AMD EPYC, Intel Xeon).", "rev-vdW-DF2 points that settle a minimum, and its search for lower states, in the DFT code, 2 runs (81 atoms): 409 to 562 s each on 16 vCPUs (Intel Xeon).", "rev-vdW-DF2 single points that steer the search in the DFT code, 6 runs (81 atoms): 111 to 268 s each on 16 vCPUs (AMD EPYC, Intel Xeon).", "RPBE relaxation of a clean slab, 2 runs (80 atoms): 72 to 284 s each on 16 vCPUs (AMD EPYC).", "RPBE single point of a clean slab, with the search for lower states, in the DFT code (80 atoms): 777 s on 16 vCPUs (Intel Xeon).", "RPBE states of a free atom in the DFT code (1 atoms): 10 s on 8 vCPUs (AMD EPYC).", "RPBE points that settle a saddle, and its search for lower states, in the DFT code, 11 runs (81 atoms): 262 to 670 s each on 16 vCPUs (AMD EPYC, Intel Xeon).", "RPBE points that settle a minimum, and its search for lower states, in the DFT code, 2 runs (81 atoms): 402 to 679 s each on 16 vCPUs (Intel Xeon).", "RPBE single points that steer the search in the DFT code, 7 runs (81 atoms): 133 to 236 s each on 16 vCPUs (AMD EPYC, AMD EPYC 9755, Intel Xeon)."]}